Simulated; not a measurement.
{"formula": "Ca4Al6WO16", "space_group": "I-43m", "property": "relaxed structure and ground state", "method": {"name": "r²SCAN", "program": "dft", "spin_orbit_shift_from": {"band gap": "r²SCAN+SOC", "formation energy": "r²SCAN+SOC"}, "in_general": "The crystal is relaxed with density functional theory in a plane-wave PAW code, using r²SCAN, a meta-GGA functional, with spin. DFT starts from a learned potential's guess (PET-MAD or PET-OMat) where that lies near the starting structure, and from the starting structure too where the guess goes far. A few collinear magnetic orders are tried wherever a moment survives, and the relaxation keeps the starting symmetry unless such an order lowers it. All this is at 0 K, for perfectly ordered crystals, without zero-point energy, spin–orbit coupling, a Hubbard U or long-range dispersion forces."}, "values": {"volume_Å3_per_atom": 15.2, "density_g_per_cm3": 3.08, "formation_energy_eV_per_atom": -3.174, "cohesive_energy_eV_per_atom": 6.26, "band_gap_eV": 4.5, "least_direct_gap_eV": 4.5, "formation_energy_with_spin_orbit_eV_per_atom": -3.172, "band_gap_with_spin_orbit_eV": 4.5, "magnetic_order": "none"}, "structure": {"cell": {"a": 9.362}, "sites": [["Ca", "8c", 0.2499, 0.2499, 0.2499], ["Al", "12d", 0.25, 0.5, 0], ["W", "2a", 0, 0, 0], ["O", "8c", 0.1095, 0.1095, 0.1095], ["O", "24g", 0.1542, 0.1542, 0.542]], "relaxed_in": "r²SCAN", "starting_structure": "a calculated one from the Materials Project", "before_relaxation": {"space_group": "I-43m", "cell": {"a": 9.46}, "sites": [["Ca", "8c", 0.249, 0.249, 0.249], ["Al", "12d", 0.25, 0.5, 0], ["W", "2a", 0, 0, 0], ["O", "8c", 0.1104, 0.1104, 0.1104], ["O", "24g", 0.1534, 0.1534, 0.5437]]}}, "notes_on_the_results": {"notes": ["Relaxed Ca₄Al₆WO₁₆: space group I-43m, 27 atoms in the primitive cell, 15.20 Å³ per atom, 3.08 g/cm³", "Neighbours: Ca has 7 O (1 at 2.28, 3 at 2.32 and 3 at 3.01 Å). Al has 4 O at 1.74 Å [AlO₄ tetrahedron, angles 105 to 118°]. W has 4 O at 1.77 Å [WO₄ tetrahedron]. O1 has 1 W at 1.77 Å and 1 Ca at 2.28 Å. O2 has 2 Al at 1.74 Å (143° apart) and 2 Ca at 2.32 and 3.01 Å. The shortest Ca–Al distance is 3.31 Å and Al–Al 3.31 Å.", "Formation energy: −3.174 eV per atom, from fcc Ca (space group Fm-3m), fcc Al (space group Fm-3m), bcc W (space group Im-3m) and O₂ molecules.", "Magnetism: no moments survive from a start with parallel spins.", "Band gap (r²SCAN): 4.50 eV, direct, at Γ.", "Band gap in r²SCAN, with spin–orbit coupling: 4.50 eV, against 4.50 eV without it. With it the gap is direct, or nearly so.", "In r²SCAN the coupling raises the formation energy by 0.002 eV per atom, to −3.172."]}, "run_times": {"this_calculation": ["The learned potential PET-MAD, first guess at the structure, which DFT may not use (27 atoms): 17 s on 4 vCPUs (AMD EPYC).", "r²SCAN single point, 3 runs (27 atoms): from 12 s (3×3×3 k-mesh) to 25 s (3×3×3 k-mesh, spin-polarised) on 4 vCPUs (AMD EPYC), summing to 58 s.", "r²SCAN relaxation (27 atoms, 3×3×3 k-mesh, 5 steps): 23 s on 4 vCPUs (AMD EPYC).", "r²SCAN single point with band energies (27 atoms, 3×3×3 k-mesh, bands at 22 k-points): 12 s on 16 vCPUs (AMD EPYC).", "r²SCAN single point with band energies (27 atoms, 3×3×3 k-mesh, bands at 2 k-points): 11 s on 4 vCPUs (AMD EPYC).", "r²SCAN+SOC single point with band energies (27 atoms, 3×3×3 k-mesh, bands at 7 k-points): 12 s on 16 vCPUs (AMD EPYC).", "Together these used 14 vCPU-minutes."]}}